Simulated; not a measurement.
{"film": "amorphous Ga–Zn oxide (Ga:Zn = 1:5)", "defect": "two H in an oxygen vacancy", "method": "Plane-wave PAW DFT in VASP 6.6.1, with the potentials In_d, Ga_d_GW, Zn, O and H, at 450 eV, in a periodic amorphous cell of about 72 metal atoms, made self-consistent at the one k-point (¼, ¼, ¼). Each run begins with a rough one in PBEsol, which in a charged cell gives a BRMIX warning, as it starts from neutral atoms. Every run is a single point at a structure that r²SCAN relaxed in our DFT code, in a cell that a learned potential had quenched. A defect's structure is a minimum from a search about one site. It needn't be the lowest there, nor its charge the stable one. The cell has one defect for about 100 O, and a uniform background cancels any charge. Its O are matched to the perfect film's by the least movement, which also names any vacant site, and a distance from the defect is from the nearest of that site and its H. r²SCAN and LAK are meta-GGAs, and HSE06 is a screened hybrid. A quadrupole coupling, as NMR sees it, is C_Q = eQV_zz/h, where V_zz is the largest principal value in size of the electric field gradient at the nucleus, with the atoms at rest and no spin. η is that tensor's asymmetry, from 0 to 1, and near 1 the sign of C_Q means little. Q is 2.85783 for ²H, −25.58 for ¹⁷O, 772 for ¹¹⁵In, 107 for ⁷¹Ga and 122 for ⁶⁷Zn, in mb (Pyykkö, Mol. Phys. 116, 1328, 2018), the last good to 8%. The cores are frozen, so their polarisation is left out. The atoms described are any H, any hydroxyl's O, the nearest metal to any H on metal and, where electrons are trapped, the nearby metal or pair of metals whose spheres gain most s electrons in r²SCAN. Beside an H, those must also match the metals that hold the electrons in our DFT code. If that leaves no O or no metal, the most changed one is added, which is that within 4 Å whose 1s level the defect moves most, up or down. In, Ga and Zn count as bonded to O within 2.65, 2.35 and 2.5 Å, and to H within 2.45, 2.2 and 2.25, and H to O within 1.3. Sites with no such form, which can be most of them, give no value. Two sites that lead to one form count once, and a quantity is over those that have it in all its methods.", "film's_making": "The film is modelled by 7 cubic, periodic and stoichiometric cells of 150 atoms, with no surface and no hydrogen of their own. A learned potential cooled each from a melt, at 30 K/ps from 1,900 to 700 K, at no pressure. Most compositions were cooled more slowly, but those like this one then tend to crystallise. 1 more of this film's cells was dropped for beginning to crystallise. r²SCAN relaxed the cells to zero pressure, though a cube keeps a shear stress of about 1 GPa, and aged them: it put a vacancy (neutral, and +2) or a proton at each O, or a hydride beside each metal atom, relaxed, undid that and relaxed again, and kept any form that was over 0.04 eV lower with no O–O or metal–metal bond. A wider search can still find lower ones. A sputtered or ALD film isn't made so, and its structure may differ.", "known_errors": "Against PySCF's r²SCAN with all electrons in 11 small molecules, the gradients at In, Ga and Zn were on average 10 to 12% too small with the usual potentials, and 2 to 4% with semicore ones, which free the next s and p shells. With either they were about 4% too small at O, and 3% too large at H. In four cells of amorphous InGaZnO₄, semicore potentials raised In's by 10%, Ga's by 9% and Zn's by 4%. No value here is corrected for that. In five defects' cells with the usual potentials, a cutoff of 600 eV or four k-points moved an element's in r²SCAN by under 1% on average. No larger cell was tried, and no second code has repeated a film.", "lab_check": "Against seven measured couplings of Zn, Ga and O in crystalline oxides and hydroxides, r²SCAN's median miss was 20%, which misses our bar of 15%, LAK's 20% and HSE06's 18%. r²SCAN's were 20 to 26% too small at three Ga, 43% at the one Zn, and up to 17% too large at three O. With semicore potentials, which we tried afterwards, its median miss was 18%. We found none at In or H, or in a film.", "summary_of": "Quadrupole couplings", "density_g/cm³": 5.27, "cells": 7, "the size of ²H's C_Q at a hydroxyl's H at charge +2, in MHz": {"values": 7, "how_many_of_those_are_of_a_form_that": {"leaves a lasting rearrangement of the film": 1}, "mean": {"r²SCAN": 0.276, "LAK": 0.276, "HSE06": 0.278}, "standard_deviation": {"r²SCAN": 0.036, "LAK": 0.037, "HSE06": 0.037}, "least": {"r²SCAN": 0.201, "LAK": 0.199, "HSE06": 0.202}, "most": {"r²SCAN": 0.305, "LAK": 0.305, "HSE06": 0.307}}, "the size of ²H's C_Q at an H on metal at charge +2, in MHz": {"values": 7, "how_many_of_those_are_of_a_form_that": {"leaves a lasting rearrangement of the film": 1}, "mean": {"r²SCAN": 0.056, "LAK": 0.058, "HSE06": 0.058}, "standard_deviation": {"r²SCAN": 0.013, "LAK": 0.014, "HSE06": 0.013}, "least": {"r²SCAN": 0.039, "LAK": 0.04, "HSE06": 0.041}, "most": {"r²SCAN": 0.072, "LAK": 0.075, "HSE06": 0.074}, "mean_by_the_atom's_neighbours,_or_for_a_hydroxyl's_H_by_its_O's": {"GaZn (4 values)": {"r²SCAN": 0.066, "LAK": 0.069, "HSE06": 0.068}, "Zn2 (3 values)": {"r²SCAN": 0.043, "LAK": 0.044, "HSE06": 0.045}}}, "the size of ²H's C_Q at an H on metal at charge 0, in MHz": {"values": 16, "how_many_of_those_are_of_a_form_that": {"leaves a lasting rearrangement of the film": 10, "lies over another that a wider search found at its site": 2}, "mean": {"r²SCAN": 0.061, "LAK": 0.063, "HSE06": 0.063}, "standard_deviation": {"r²SCAN": 0.016, "LAK": 0.016, "HSE06": 0.016}, "least": {"r²SCAN": 0.039, "LAK": 0.04, "HSE06": 0.042}, "most": {"r²SCAN": 0.09, "LAK": 0.094, "HSE06": 0.093}, "mean_by_the_atom's_neighbours,_or_for_a_hydroxyl's_H_by_its_O's": {"GaZn (6 values)": {"r²SCAN": 0.068, "LAK": 0.07, "HSE06": 0.069}, "Zn2 (6 values)": {"r²SCAN": 0.063, "LAK": 0.065, "HSE06": 0.065}, "Zn3 (4 values)": {"r²SCAN": 0.048, "LAK": 0.049, "HSE06": 0.05}}}, "the size of ¹⁷O's C_Q at a hydroxyl's O at charge +2, in MHz": {"values": 7, "how_many_of_those_are_of_a_form_that": {"leaves a lasting rearrangement of the film": 1}, "mean": {"r²SCAN": 6.11, "LAK": 6.43, "HSE06": 6.17}, "standard_deviation": {"r²SCAN": 0.67, "LAK": 0.7, "HSE06": 0.66}, "least": {"r²SCAN": 5.01, "LAK": 5.25, "HSE06": 5.09}, "most": {"r²SCAN": 6.92, "LAK": 7.31, "HSE06": 6.97}}, "the size of ¹⁷O's C_Q at the most changed O within 4 Å at charge 0, in MHz": {"values": 8, "how_many_of_those_are_of_a_form_that": {"leaves a lasting rearrangement of the film": 5, "lies over another that a wider search found at its site": 1}, "mean": {"r²SCAN": 3.82, "LAK": 3.62, "HSE06": 3.92}, "standard_deviation": {"r²SCAN": 1.37, "LAK": 1.3, "HSE06": 1.41}, "least": {"r²SCAN": 1.32, "LAK": 1.22, "HSE06": 1.38}, "most": {"r²SCAN": 5.45, "LAK": 5.25, "HSE06": 5.53}, "mean_by_the_atom's_neighbours,_or_for_a_hydroxyl's_H_by_its_O's": {"GaZn2 (3 values)": {"r²SCAN": 4.63, "LAK": 4.39, "HSE06": 4.75}, "Zn3 (3 values)": {"r²SCAN": 4.37, "LAK": 4.12, "HSE06": 4.5}}}, "the size of ⁶⁷Zn's C_Q at the nearest metal to an H on metal at charge 0, in MHz": {"values": 10, "how_many_of_those_are_of_a_form_that": {"leaves a lasting rearrangement of the film": 6, "lies over another that a wider search found at its site": 1}, "mean": {"r²SCAN": 21.9, "LAK": 22.4, "HSE06": 22.6}, "standard_deviation": {"r²SCAN": 10.9, "LAK": 11.1, "HSE06": 11.1}, "least": {"r²SCAN": 14.5, "LAK": 14.9, "HSE06": 14.9}, "most": {"r²SCAN": 45.0, "LAK": 45.8, "HSE06": 46.2}}, "the size of ⁷¹Ga's C_Q at the nearest metal to an H on metal at charge +2, in MHz": {"values": 4, "how_many_of_those_are_of_a_form_that": {"leaves a lasting rearrangement of the film": 1}, "mean": {"r²SCAN": 9.9, "LAK": 9.8, "HSE06": 10.3}, "standard_deviation": {"r²SCAN": 2.9, "LAK": 2.8, "HSE06": 2.9}, "least": {"r²SCAN": 7.3, "LAK": 7.3, "HSE06": 7.7}, "most": {"r²SCAN": 13.5, "LAK": 13.5, "HSE06": 13.9}}, "the size of ⁷¹Ga's C_Q at the nearest metal to an H on metal at charge 0, in MHz": {"values": 6, "how_many_of_those_are_of_a_form_that": {"leaves a lasting rearrangement of the film": 4, "lies over another that a wider search found at its site": 1}, "mean": {"r²SCAN": 13.8, "LAK": 13.8, "HSE06": 14.4}, "standard_deviation": {"r²SCAN": 6.7, "LAK": 6.7, "HSE06": 6.9}, "least": {"r²SCAN": 6.7, "LAK": 6.5, "HSE06": 6.8}, "most": {"r²SCAN": 22.3, "LAK": 22.3, "HSE06": 23.4}}}